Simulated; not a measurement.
{"formula": "Rh2SiSb", "space_group": "P2_1/m", "property": "relaxed structure and formation energy", "method": {"name": "r²SCAN", "program": "dft", "known_error": "On compounds other than oxides and halides in our tests, it missed measured formation enthalpies by 0.06 eV per atom and volumes by 1.6% on average. Its competing phases and elements may have used any of our builds. Put on one zero, their energies agreed within 0.13 meV per atom in nine of ten, but about one magnetic run in fifty ended in another state."}, "notes": ["A learned potential took the relaxation's first steps, and DFT finished it. No distortion of lower symmetry was looked for, except any that an order of spins or orbitals brings, so the crystal may be unstable against one.", "The values with spin–orbit coupling rest on a further run, with no atom moved. All the others leave it out.", "The hull is built from a list of measured and predicted phases of these elements, in the same method. Most of those were relaxed by a learned potential and then loosely by DFT, which in a few left the potential's cell as it was.", "In our tests the cohesive energies of 22 transition metals missed by 0.4 eV per atom on average, and a compound carries its elements' errors in proportion.", "The states at the Fermi level are averaged over about 0.1 eV.", "A label such as Rh1 counts that element's sites, in the structure's order.", "The formation energy is relative to fcc Rh, diamond Si and rhombohedral Sb.", "Our list of phases has no other structure of this formula, so none was compared."], "values": {"formation_energy_eV_per_atom": -0.652, "energy_above_hull_meV_per_atom": 73, "cohesive_energy_eV_per_atom": 5.18, "band_gap_eV": 0.0, "states_at_fermi_level_per_eV_per_atom": 0.17, "unenhanced_sommerfeld_coefficient_mJ_per_K2_per_mol_of_atoms": 0.41, "density_g_per_cm3": 9.01, "volume_Å3_per_atom": 16.38, "magnetic_order": "none", "formation_energy_with_spin_orbit_eV_per_atom": -0.647, "band_gap_with_spin_orbit_eV": 0.0, "states_at_fermi_level_with_spin_orbit_per_eV_per_atom": 0.17, "dimensions_of_bonding": 3, "is_polar": false, "nearest_neighbours_Å": {"Rh–Si": 2.38, "Rh–Sb": 2.63}, "neighbours": {"Rh1": "3 Si (2 at 2.44 and 1 at 2.45 Å), 3 Sb (1 at 2.63 and 2 at 2.67 Å) and 2 Rh at 2.79 and 2.90 Å", "Rh2": "3 Si (1 at 2.38 and 2 at 2.59 Å), 3 Sb (2 at 2.63 and 1 at 2.82 Å) and 4 Rh (1 at 2.79, 1 at 2.90 and 2 at 2.95 Å)", "Si": "6 Rh at 2.38 to 2.59 Å [distorted trigonal prism]", "Sb": "6 Rh (3 at 2.63, 2 at 2.67 and 1 at 2.82 Å) and 2 Sb at 3.11 Å"}, "shortest_distances_of_other_pairs_Å": {"Si–Si": 2.99, "Si–Sb": 3.49}, "lowest_mixture_of_other_formulas": [{"formula": "Rh3Si2", "space_group": "P-3m1", "share_of_atoms": 0.625, "formation_energy_eV_per_atom": -0.858, "structure_is_from": "the Materials Project"}, {"formula": "RhSb2", "space_group": "P2_1/c", "share_of_atoms": 0.375, "formation_energy_eV_per_atom": -0.505, "structure_is_from": "the Materials Project"}], "energy_above_that_mixture_meV_per_atom": 73}, "structure": {"cell": {"a": 5.585, "b": 3.671, "c": 6.391, "beta": 89.92}, "sites": [["Rh", "2e", 0.0061, 0.25, 0.2657], ["Rh", "2e", 0.4964, 0.25, 0.1802], ["Si", "2e", 0.8072, 0.25, 0.9246], ["Sb", "2e", 0.2985, 0.25, 0.5871]], "relaxed_in": "r²SCAN", "before_relaxation": {"source": "a calculated one from the Open Quantum Materials Database", "space_group": "P2_1/m", "cell": {"a": 5.628, "b": 3.692, "c": 6.441, "beta": 90.1}, "sites": [["Rh", "2e", 0.0052, 0.25, 0.2657], ["Rh", "2e", 0.4954, 0.25, 0.1798], ["Si", "2e", 0.8066, 0.25, 0.924], ["Sb", "2e", 0.298, 0.25, 0.5871]]}}, "notes_on_the_results": {"notes": ["No lower state came from starting with parallel spins."]}, "run_times": {"relaxation_and_ground_state": ["The learned potential PET-MAD, first guess at the structure, which DFT may not use (8 atoms): 14 s on 4 vCPUs (AMD EPYC).", "r²SCAN single point, 4 runs (8 atoms): from 12 s (72 k-points, spin-polarised) to 16 s (240 k-points, spin-polarised, light settings) on 4 vCPUs (AMD EPYC), summing to 54 s.", "r²SCAN single point (8 atoms, 672 k-points): 13 s on 16 vCPUs (AMD EPYC).", "r²SCAN relaxation (8 atoms, 280 k-points, 6 steps): 12 s on 16 vCPUs (AMD EPYC).", "r²SCAN single point with band energies (8 atoms, 324 k-points, bands at 452 k-points): 11 s on 16 vCPUs (AMD EPYC).", "r²SCAN single point with density of states (8 atoms, 160 k-points, 1,280-point k-mesh for the density of states): 14 s on 16 vCPUs (AMD EPYC).", "r²SCAN+SOC single point with density of states (8 atoms, 160 k-points, 1,280-point k-mesh for the density of states): 34 s on 16 vCPUs (AMD EPYC).", "Together these used 27 vCPU-minutes."]}}